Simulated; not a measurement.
{"formula": "LaVOSe2", "space_group": "C2/m", "property": "altermagnetism and spin splitting", "method": {"name": "r²SCAN", "program": "dft", "known_error": "Its classing of a given order agreed with a second analysis for all 137 antiferromagnets in our tests, so it is as sure as the calculated order and structure."}, "notes": ["These values belong to the calculated collinear order, which may well not be the real one, and another order would have others.", "The remaining notes are on the crystal's structure and ground state.", "One compound that might be among its lowest competing phases, La₁₃V₇O₁₅Se₁₆ (space group Cmc2_1, with 102 atoms in its primitive cell), went uncalculated, so the energy above the hull may be too low.", "r²SCAN can give a metal moments that are too large, or that the real one lacks, and can choose the wrong order."], "caution": "The crystal's structure or ground state is in some doubt; see the notes after the results.", "values": {"is_altermagnet": false, "largest_spin_moment_within_a_sphere_μB": 1.86}, "structure": {"cell": {"a": 11.75, "b": 3.888, "c": 8.493, "beta": 90.05}, "sites": [["La", "4i", 0.2307, 0, 0.6966], ["V", "2a", 0, 0, 0], ["V", "2d", 0, 0.5, 0.5], ["O", "4i", 0.3366, 0, 0.443], ["Se", "4i", 0.0451, 0, 0.3006], ["Se", "4i", 0.3594, 0, 0.0354]], "relaxed_in": "r²SCAN", "starting_structure": "a measured one from the Crystallography Open Database"}, "ground_state": {"method": "r²SCAN", "program": "dft", "energy_above_hull_meV_per_atom": 4, "magnetic_order": "antiferromagnetic"}, "notes_on_the_results": {"notes": ["In the calculated order, spins are parallel out to 4.67 Å, and opposed in all of the V1–V1 pairs at 6.19 Å and in all of the V2–V2 pairs at 6.19 Å. An element's sites are numbered as they come in the structure. The real crystal's pattern can be another.", "It isn't an altermagnet, since a translation takes one spin's atoms to the other's, which makes the two spins' bands the same at every k-point. None of the orders that were searched is one.", "The remaining notes are on the crystal's structure and ground state.", "The ground state's bands, in r²SCAN, touch or overlap only slightly, and that functional can close a real gap."]}}